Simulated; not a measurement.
{"formula": "Pa2Br8Cl", "space_group": "C2/m", "property": "effective masses", "method": {"name": "r²SCAN+rVV10 without spin–orbit coupling or phonons, as the bare bands' conductivity masses, averaged over each edge's carriers at 300 K", "program": "The DFT code and BoltzTraP2 26.3.1", "known_error": "Our tests don't cover masses that fail their checks, or that are from a gap under 0.1 eV."}, "notes": ["Values are capped at 50 mₑ. A heavier mass is only rough, and the interpolation's noise can make it far too light.", "In reality an actinide's 5f bands are much changed by spin–orbit coupling and by correlation, which are left out, so the figures for any edge that is made of them are only a rough guide.", "The remaining notes are on the crystal's structure and ground state.", "Few compounds of Pa have been made, so a missing competing phase is likelier than usual.", "A partly filled 5f shell has several states in r²SCAN, and a calculation can end in one that is up to 0.1 eV per atom above the lowest, with another gap and another ranking of the magnetic orders.", "r²SCAN puts the filled 5f levels of protactinium too high and the empty ones too low, so the real gap may be much wider than r²SCAN's, as it was by 1.5 to 2 eV in our tests of three dioxides.", "r²SCAN+rVV10 can choose the wrong magnetic order, or give one to a crystal that really has none."], "caution": "Some of these results are doubtful; see the notes after them.", "values": {"electron_mass_mₑ": null, "hole_mass_mₑ": null}, "structure": {"cell": {"a": 8.169, "b": 12.231, "c": 8.362, "beta": 64.97}, "sites": [["Pa", "4i", 0.1944, 0, 0.2039], ["Br", "4i", 0.1835, 0, 0.5567], ["Br", "4i", 0.5595, 0, 0.1705], ["Br", "8j", 0.1932, 0.2163, 0.2329], ["Cl", "2a", 0, 0, 0]], "relaxed_in": "r²SCAN+rVV10", "starting_structure": "a calculated one from the Alexandria database"}, "ground_state": {"method": "r²SCAN+rVV10", "program": "dft", "energy_above_hull_meV_per_atom": 21, "magnetic_order": "ferromagnetic", "kind_of_order_is_decided_in_this_method": false}, "notes_on_the_results": {"notes": ["Carrier masses, by BoltzTraP2 on the DFT code's bands in r²SCAN+rVV10 without spin–orbit coupling, whose gap is 0.09 eV. They are averaged over the carriers in all of a band edge's valleys at 300 K, with one relaxation time. Below, k is in the reciprocal axes of the conventional cell. The figures in these notes are only a guide, and aren't given as values.", "Electrons, whose edge lies at the zone-boundary point k = (0, 1, 0.5): 5.95 mₑ at 11° from a, 35.3 at 11° from the normal to the ab plane and 140 along b, with a harmonic mean of 14.7. Within the layers the mass runs from 5.95 mₑ at 11° from a to 35.3 at 11° from the normal to the ab plane, with a harmonic mean of 10.2. Their density-of-states mass, that of one band with both spins which would hold as many carriers as all their valleys do, is 6.61 mₑ. At the edge's own wavevector, the next band of its spin lies 0.57 eV higher. Among the states within 0.1 eV of the edge, that vertical distance falls to about 0.32 eV. The other spin's edge lies about 0.70 eV higher.", "Holes, whose edge lies at the zone-boundary point k = (0, 1, 0.5): 11.1 mₑ normal to the bc plane, 42.8 along c and 7900 along b, with a harmonic mean of 26.5. Within the layers the mass runs from 11.1 mₑ normal to the bc plane to 42.8 along c, with a harmonic mean of 17.7. Their density-of-states mass, that of one band with both spins which would hold as many carriers as all their valleys do, is 9.69 mₑ. At the edge's own wavevector, the next band of its spin lies 1.94 eV lower. Among the states within 0.1 eV of the edge, that vertical distance falls to about 1.83 eV. The other spin's edge lies about 1.90 eV lower.", "With a gap under 0.1 eV the masses are unsure, since a slight error in the levels could close it, or change a light mass greatly.", "The remaining notes are on the crystal's structure and ground state.", "The crystal's relaxation moved far from the starting structure.", "The ground state's moments on protactinium are the spins alone, without the orbital moments that spin–orbit coupling brings. The real moments on protactinium, and their order, may be quite different, or they may vanish.", "The magnetic order is undecided, since the runs disagree on how the lowest states rank."]}, "run_times": {"this_property": ["r²SCAN+rVV10 single point with band energies, 4 runs (11 atoms, 96 k-points, spin-polarised): from 20 s (bands at 48 k-points) to 64 s (bands at 320 k-points) on 16 vCPUs, summing to 2.2 min.", "BoltzTraP2, band interpolation and Boltzmann transport (11 atoms, 3 bands, 105 irreducible k-points): 3 s on 4 vCPUs (AMD EPYC).", "Together these used 36 vCPU-minutes."]}}